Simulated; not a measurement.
{"formula": "Ce2Ni5C3", "space_group": "P4/mbm", "property": "relaxed structure and formation energy", "method": {"name": "r²SCAN", "program": "dft", "known_error": "On alloys and other crystals with few anions or none in our tests, it missed measured formation enthalpies by 0.05 eV per atom and volumes by 1.5% on average. Its competing phases and elements may have used any of our builds. Put on one zero, their energies agreed within 0.13 meV per atom in nine of ten, but about one magnetic run in fifty ended in another state."}, "notes": ["A learned potential took the relaxation's first steps, and DFT finished it. No distortion of lower symmetry was looked for, except any that an order of spins or orbitals brings, so the crystal may be unstable against one.", "The hull is built from a list of measured and predicted phases of these elements, in the same method. Most of those were relaxed by a learned potential and then loosely by DFT, which in a few left the potential's cell as it was.", "In our tests the cohesive energies of 22 transition metals missed by 0.4 eV per atom on average, and a compound carries its elements' errors in proportion.", "The states at the Fermi level are averaged over about 0.1 eV.", "A label such as Ni1 counts that element's sites, in the structure's order.", "The formation energy is relative to fcc Ce, ferromagnetic fcc Ni and graphite.", "Our list of phases has no other structure of this formula, so none was compared.", "r²SCAN leaves the 4f electron of trivalent Ce at the Fermi level, which can make an insulator a metal. A partly filled 4f shell has several states in r²SCAN, and a calculation can end in one that is up to 0.1 eV per atom above the lowest.", "r²SCAN can give a metal moments that are too large, or that the real one lacks, and can choose the wrong order.", "The moment on Ce is the spin alone, without the orbital moment, which opposes the spin and is usually larger."], "caution": "Some of these results are doubtful; see the notes after them.", "values": {"formation_energy_eV_per_atom": -0.308, "energy_above_hull_meV_per_atom": 0, "cohesive_energy_eV_per_atom": 5.71, "band_gap_eV": 0.0, "states_at_fermi_level_per_eV_per_atom": 0.72, "unenhanced_sommerfeld_coefficient_mJ_per_K2_per_mol_of_atoms": 1.71, "density_g_per_cm3": 7.57, "volume_Å3_per_atom": 13.38, "magnetic_order": "ferromagnetic", "kind_of_order_is_decided_in_this_method": false, "net_moment_μB_per_formula_unit": 1.73, "dimensions_of_bonding": 3, "is_polar": false, "nearest_neighbours_Å": {"C–C": 1.36, "Ni–C": 1.86, "Ce–C": 2.8}, "neighbours": {"Ce": "4 C at 2.80 Å, 10 Ni (4 at 2.96, 4 at 2.97 and 2 at 3.09 Å) and 1 Ce at 3.73 Å [4 more C at 3.67 Å]", "Ni1": "2 C at 1.98 Å (180° apart), 8 Ni at 2.71 Å and 4 Ce at 3.09 Å", "Ni2": "2 C at 1.86 and 1.89 Å (156° apart), 5 Ni (1 at 2.46, 2 at 2.62 and 2 at 2.71 Å) and 4 Ce (2 at 2.96 and 2 at 2.97 Å)", "C1": "6 Ni (4 at 1.86 and 2 at 1.98 Å) [CNi₆ octahedron]", "C2": "1 C at 1.36 Å, 2 Ni at 1.89 Å and 4 Ce at 2.80 Å"}, "lowest_mixture_of_other_formulas": [{"formula": "CeNiC2", "space_group": "Amm2", "share_of_atoms": 0.5, "formation_energy_eV_per_atom": -0.338, "structure_is_from": "the Materials Project"}, {"formula": "CeNi5", "space_group": "P6/mmm", "share_of_atoms": 0.45, "formation_energy_eV_per_atom": -0.299, "structure_is_from": "the Materials Project"}, {"formula": "C", "share_of_atoms": 0.05}], "energy_above_that_mixture_meV_per_atom": -4}, "structure": {"cell": {"a": 8.229, "c": 3.951}, "sites": [["Ce", "4g", 0.1602, 0.6602, 0], ["Ni", "2a", 0, 0, 0], ["Ni", "8j", 0.0765, 0.2122, 0.5], ["C", "2b", 0, 0, 0.5], ["C", "4h", 0.4416, 0.9416, 0.5]], "relaxed_in": "r²SCAN", "before_relaxation": {"source": "a calculated one from the Materials Project", "space_group": "P4/mbm", "cell": {"a": 8.332, "c": 3.882}, "sites": [["Ce", "4g", 0.1589, 0.6589, 0], ["Ni", "2a", 0, 0, 0], ["Ni", "8j", 0.0767, 0.2125, 0.5], ["C", "2b", 0, 0, 0.5], ["C", "4h", 0.4419, 0.9419, 0.5]]}}, "notes_on_the_results": {"notes": ["Through its 4 C, Ce shares a face with 1 Ce, and edges with 4 Ce. That count leaves out Ni.", "The relaxed crystal is itself among the listed phases, one from the Materials Project, and the Materials Project or the COD lists a sample in its space group.", "The magnetic order is undecided, since the lowest states are too close to rank with confidence."]}, "run_times": {"relaxation_and_ground_state": ["r²SCAN single point (20 atoms, 32 k-points, spin-polarised): 2.0 min on 4 vCPUs (AMD EPYC).", "r²SCAN single point, 10 runs (spin-polarised): from 50 s (20 atoms, 160 k-points, light settings) to 5.9 min (40 atoms, 80 k-points, light settings) on 16 vCPUs (AMD EPYC), summing to 22 min.", "r²SCAN relaxation (20 atoms, 160 k-points, spin-polarised, 6 steps): 3.1 min on 16 vCPUs (AMD EPYC).", "r²SCAN single point (20 atoms, 160 k-points, light settings): 21 s on 4 vCPUs (AMD EPYC).", "r²SCAN single point, 10 runs (spin-polarised): from 33 s (40 atoms, 96 k-points, light settings) to 2.6 min (40 atoms, 200 k-points) on 16 vCPUs (AMD EPYC), summing to 9.7 min.", "r²SCAN relaxation, 3 runs (40 atoms, spin-polarised): from 2.1 min (5×5×5 k-mesh, 5 steps) to 6.7 min (200 k-points, 4 steps) on 16 vCPUs (AMD EPYC), summing to 11 min.", "r²SCAN single point with band energies (20 atoms, 330 k-points, bands at 177 k-points, spin-polarised): 68 s on 16 vCPUs (AMD EPYC).", "Together these used 13 vCPU-hours."]}}